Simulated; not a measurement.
{"material": "amorphous SiO₂/largely crystalline HfO₂ with an oxide layer of 50% Ge and 50% Sr", "family": "dipole layers between amorphous silica and largely crystalline hafnia", "design": {"dopant": "Ge", "codopant": "Sr", "share": 50}, "added_cations_1e14_per_cm2": {"Ge": 3.63, "Sr": 3.63}, "method": "Learned potentials made this structure. NEP89 quenched the two films, and PET-MAD relaxed them, and then, with every mass set to 25 u, melted the middle of the stack at 5000 K, held it at 3200 K for 4.5 ps, cooled it to 1400 K in 9 ps and then to 100 K, and relaxed it. r²SCAN at 500 eV (PAW, Γ point, dipole correction) then relaxed it for up to 12 steps, towards 0.12 eV/Å. Atoms tagged 0 stayed where the potentials put them, and those tagged 2 moved as one body. The undoped stacks' and crystalline oxides' values were calculated beforehand in the DFT code, with the same PAW files. A threshold shift is the vacuum step of a blank, which is the same stack with a layer of HfO₂, less this stack's.", "check_against_measurements": "This method missed its check: for six elements, differences between mean shifts were 0.32 V off, where 0.25 was allowed and predicting no change gives 0.44. That supports a large change's direction, and not its size. The other quantities are unchecked. No measured shift was compared for Ge. Measured with Sr alone, in other stacks: the most negative of five caps of unknown dose (Kirsch et al., Applied Physics Letters, 2008), whose shifts were 0.25 to 0.6 V in size (Sivasubramani et al., VLSI Symposium 2007).", "limits": "There is no silicon channel, gate metal or fixed charge, and the layer was put at the interface by hand. The potentials have no explicit long-range electrostatics. PET-MAD's energies favour large dipoles more than r²SCAN's do, so it probably exaggerates differences between layers. The slab's free faces can set its gap. The melt's height is fixed by an assumed volume for each oxide, which the added thickness mostly repeats.", "note": "This is one small glass. Its step scatters from glass to glass by 0.6 to 1.2 V, depending on the layer, so only the mean of many is a prediction. A state's shares are as the DFT code divides it among the atoms, and another division would give other shares.", "zero_of_the_shifts": "The blank only adds HfO₂ to HfO₂, which should shift nothing, yet its vacuum step lies 0.26 ± 0.05 V from that of the stack with no layer, for an unknown cause. So the zero of these shifts is unsure by about that much, and those from the blank were mostly more negative than the measured ones.", "threshold_shift_of_all_cells_V": {"mean": -0.64, "standard_error": 0.074, "cells": 128, "mean_from_the_stack_with_no_layer": -0.375}, "r2SCAN": {"vacuum_step_hafnia_less_silica_eV": -0.529, "slab_gap_eV": 3.747, "highest_filled_state_shares": {"O": 0.96, "Si": 0.03, "Hf": 0.0, "Ge": 0.0, "Sr": 0.02}, "lowest_empty_state_shares": {"O": 0.37, "Si": 0.0, "Hf": 0.63, "Ge": 0.0, "Sr": 0.0}, "threshold_shift_V": 0.075, "largest_force_left_eV_per_angstrom": 0.061, "dopants": {"Ge": {"effective_coordination_number": 4.11, "oxygen_bond_angstrom": 1.773, "share_of_its_oxygens_on_Si": 0.29, "share_of_its_oxygens_on_Hf": 0.71}, "Sr": {"effective_coordination_number": 5.08, "oxygen_bond_angstrom": 2.534, "share_of_its_oxygens_on_Si": 0.42, "share_of_its_oxygens_on_Hf": 0.58}}, "Si_O_Si_bridges": 43, "oxygens_on_one_Si": 11, "O_O_bonds": 0}, "structure_from_the_learned_potentials": {"cell_angstrom": [10.5, 10.5, 29.0], "elements": "O O Si Si Si O O O Si O O Si O O Si O Si O Si Si O O O O O Si O Si O O O O Si O Si Si O O Si O O O O Si O O O O O O Si O O Si O O O O O O Si O Si O Si Si O O O Si Si O O O O O O O Hf O O Hf O Hf O Hf Hf O Hf O Hf Hf O O Hf O O O Hf O O O O O O Hf O O Hf O O Hf O O Hf O Hf O Hf O Hf Hf Hf O Hf O Hf O O O Hf O O O O O O O O O Hf O O Hf O Ge O O Ge Sr Sr O O O O Sr Ge O Ge Sr O O O O", "tags": "11100011100110011011101000011110000000100010011110101111001111101011100022111121112122111221121122212221122111211111211112212211121212112211111211111111111111111111", "positions_angstrom": [[6.943, 8.749, 9.771], [9.649, 1.556, 9.721], [0.83, 6.761, 10.906], [5.177, 0.056, 6.785], [10.236, 8.836, 7.171], [8.065, 0.122, 8.484], [3.04, 3.903, 12.214], [3.374, 9.864, 10.046], [0.543, 7.312, 16.876], [1.141, 4.42, 7.565], [4.697, 5.555, 5.605], [2.094, 4.895, 13.096], [2.103, 7.699, 17.011], [2.021, 5.082, 5.2], [1.091, 3.98, 5.999], [1.998, 7.853, 11.149], [3.125, 0.142, 13.939], [6.965, 6.523, 6.748], [9.881, 10.488, 9.764], [4.844, 4.619, 9.401], [1.038, 6.174, 9.402], [5.476, 10.496, 8.348], [8.337, 6.811, 9.176], [4.266, 1.364, 6.386], [8.49, 2.088, 6.756], [3.159, 6.142, 5.73], [2.283, 10.496, 5.415], [6.707, 10.257, 9.36], [1.051, 5.535, 11.989], [5.245, 3.121, 9.838], [5.435, 5.732, 10.404], [9.384, 10.019, 6.375], [2.674, 8.983, 5.928], [4.204, 9.258, 6.506], [2.622, 1.268, 6.399], [8.585, 3.684, 6.412], [8.774, 4.814, 7.592], [2.877, 6.382, 7.318], [2.341, 0.593, 9.605], [6.706, 0.15, 6.179], [2.934, 7.616, 5.047], [1.292, 8.655, 6.76], [0.99, 0.042, 10.338], [8.154, 0.487, 6.906], [1.854, 2.555, 5.82], [9.01, 9.589, 10.884], [3.231, 4.748, 9.268], [1.919, 10.365, 15.004], [4.93, 2.06, 12.137], [9.471, 7.399, 6.978], [3.339, 2.337, 11.963], [7.084, 4.106, 5.821], [7.36, 7.225, 11.591], [6.058, 2.326, 10.972], [6.502, 0.81, 10.564], [4.678, 7.988, 11.472], [10.009, 3.853, 5.566], [5.543, 4.683, 7.968], [2.937, 9.54, 12.719], [9.85, 7.311, 11.115], [8.329, 7.937, 10.444], [5.642, 6.052, 13.029], [3.302, 8.809, 11.303], [2.164, 1.002, 7.958], [5.808, 6.797, 11.572], [2.068, 5.464, 8.381], [4.634, 0.248, 14.44], [2.794, 1.899, 10.481], [2.618, 1.494, 13.148], [8.352, 6.4, 7.611], [6.032, 5.204, 6.495], [10.206, 9.215, 8.752], [9.332, 3.312, 22.309], [1.826, 10.173, 21.69], [2.231, 1.587, 20.122], [10.1, 8.684, 17.093], [10.001, 3.554, 18.46], [4.334, 10.182, 17.198], [3.268, 8.573, 22.138], [6.278, 5.126, 19.081], [7.858, 3.6, 20.217], [8.372, 9.071, 18.517], [9.91, 8.656, 23.953], [5.926, 3.634, 21.018], [1.857, 1.578, 23.615], [3.038, 1.536, 21.952], [5.616, 9.648, 15.84], [4.906, 5.645, 21.141], [3.69, 1.406, 18.52], [4.086, 3.355, 22.105], [8.643, 1.393, 22.104], [0.705, 10.4, 19.976], [10.364, 6.999, 15.429], [6.767, 4.729, 22.849], [5.902, 0.088, 20.941], [7.961, 7.072, 18.82], [9.723, 7.006, 22.068], [7.169, 7.719, 23.88], [5.894, 6.593, 22.928], [1.713, 10.494, 18.077], [9.837, 10.148, 21.813], [1.461, 3.528, 21.815], [1.938, 8.624, 23.768], [6.652, 2.043, 21.992], [5.023, 1.988, 19.984], [0.583, 6.899, 23.528], [1.68, 6.788, 21.83], [7.475, 2.924, 17.637], [6.058, 7.06, 19.801], [2.074, 5.236, 19.983], [1.849, 5.003, 23.838], [0.359, 0.129, 16.33], [8.966, 4.092, 14.112], [7.85, 7.205, 14.472], [8.711, 2.038, 18.916], [10.043, 8.686, 19.719], [8.676, 5.216, 22.07], [10.443, 1.951, 15.687], [1.145, 3.435, 19.64], [2.177, 8.348, 20.01], [0.57, 6.821, 20.052], [2.98, 5.149, 22.129], [0.468, 3.361, 23.509], [4.769, 2.518, 17.158], [8.339, 8.516, 22.475], [9.852, 1.396, 23.797], [3.257, 8.784, 18.343], [9.71, 5.334, 20.289], [10.04, 1.942, 12.912], [7.336, 10.309, 22.473], [7.447, 5.236, 14.905], [9.873, 5.187, 23.85], [10.248, 1.693, 20.352], [5.353, 8.364, 21.691], [7.402, 6.859, 21.45], [6.652, 9.087, 19.577], [3.898, 6.739, 23.19], [4.264, 10.497, 22.376], [4.574, 7.337, 18.484], [7.784, 0.688, 20.06], [8.333, 5.042, 18.576], [6.823, 0.802, 15.896], [4.123, 10.148, 19.7], [0.644, 10.246, 23.403], [7.54, 8.826, 16.595], [8.909, 8.177, 15.441], [2.506, 3.088, 18.235], [8.178, 5.335, 16.638], [4.592, 6.484, 14.4], [0.303, 10.033, 12.715], [4.062, 4.978, 17.685], [0.195, 6.316, 18.099], [9.57, 9.738, 14.835], [4.711, 8.125, 14.917], [5.368, 5.556, 15.636], [9.532, 3.501, 10.894], [10.348, 3.014, 14.274], [1.289, 4.025, 14.194], [6.331, 2.414, 16.411], [7.554, 1.641, 13.566], [7.316, 3.058, 11.591], [9.506, 0.391, 17.996], [6.548, 3.314, 14.952], [2.963, 6.028, 13.871]]}, "structure_after_r2SCAN": {"cell_angstrom": [10.5, 10.5, 29.0], "elements": "O O Si Si Si O O O Si O O Si O O Si O Si O Si Si O O O O O Si O Si O O O O Si O Si Si O O Si O O O O Si O O O O O O Si O O Si O O O O O O Si O Si O Si Si O O O Si Si O O O O O O O Hf O O Hf O Hf O Hf Hf O Hf O Hf Hf O O Hf O O O Hf O O O O O O Hf O O Hf O O Hf O O Hf O Hf O Hf O Hf Hf Hf O Hf O Hf O O O Hf O O O O O O O O O Hf O O Hf O Ge O O Ge Sr Sr O O O O Sr Ge O Ge Sr O O O O", "tags": "11100011100110011011101000011110000000100010011110101111001111101011100022111121112122111221121122212221122111211111211112212211121212112211111211111111111111111111", "positions_angstrom": [[6.915, 8.739, 9.733], [9.648, 1.568, 9.658], [0.776, 6.739, 10.872], [5.177, 0.056, 6.785], [10.236, 8.836, 7.171], [8.065, 0.122, 8.484], [2.955, 3.878, 12.175], [3.313, 9.825, 9.999], [0.342, 7.183, 16.709], [1.141, 4.42, 7.565], [4.697, 5.555, 5.605], [1.973, 4.84, 13.043], [1.89, 7.618, 16.816], [2.021, 5.082, 5.2], [1.091, 3.98, 5.999], [1.964, 7.797, 11.15], [2.96, 0.119, 13.897], [6.965, 6.523, 6.748], [9.851, 10.497, 9.745], [4.833, 4.609, 9.393], [1.016, 6.19, 9.363], [5.476, 10.496, 8.348], [8.318, 6.808, 9.172], [4.266, 1.364, 6.386], [8.49, 2.088, 6.756], [3.159, 6.142, 5.73], [2.283, 10.496, 5.415], [6.701, 10.257, 9.357], [0.94, 5.481, 11.927], [5.234, 3.118, 9.849], [5.426, 5.746, 10.358], [9.384, 10.019, 6.375], [2.674, 8.983, 5.928], [4.204, 9.258, 6.506], [2.622, 1.268, 6.399], [8.585, 3.684, 6.412], [8.774, 4.814, 7.592], [2.877, 6.382, 7.318], [2.294, 0.574, 9.597], [6.706, 0.15, 6.179], [2.934, 7.616, 5.047], [1.292, 8.655, 6.76], [0.946, 0.035, 10.347], [8.154, 0.487, 6.906], [1.854, 2.555, 5.82], [8.946, 9.606, 10.845], [3.219, 4.742, 9.269], [1.712, 10.285, 14.895], [4.842, 2.004, 12.121], [9.471, 7.399, 6.978], [3.26, 2.308, 11.952], [7.084, 4.106, 5.821], [7.305, 7.243, 11.578], [5.998, 2.297, 10.999], [6.472, 0.79, 10.572], [4.635, 7.994, 11.449], [10.009, 3.853, 5.566], [5.543, 4.683, 7.968], [2.848, 9.543, 12.654], [9.821, 7.355, 11.097], [8.285, 7.939, 10.426], [5.531, 5.996, 12.959], [3.245, 8.788, 11.268], [2.164, 1.002, 7.958], [5.757, 6.797, 11.543], [2.068, 5.464, 8.381], [4.459, 0.205, 14.427], [2.748, 1.879, 10.461], [2.506, 1.495, 13.132], [8.352, 6.4, 7.611], [6.032, 5.204, 6.495], [10.206, 9.215, 8.752], [9.056, 3.156, 22.168], [1.55, 10.017, 21.55], [1.951, 1.442, 19.981], [9.854, 8.524, 16.957], [9.732, 3.399, 18.324], [4.11, 10.055, 17.121], [2.993, 8.417, 21.998], [6.003, 4.972, 18.932], [7.586, 3.437, 20.094], [8.104, 8.906, 18.404], [9.635, 8.5, 23.813], [5.658, 3.468, 20.903], [1.581, 1.422, 23.475], [2.762, 1.38, 21.812], [5.417, 9.566, 15.781], [4.64, 5.496, 21.001], [3.431, 1.278, 18.389], [3.81, 3.199, 21.964], [8.368, 1.238, 21.964], [0.43, 10.248, 19.84], [10.183, 6.899, 15.248], [6.492, 4.573, 22.709], [5.626, -0.07, 20.807], [7.703, 6.914, 18.682], [9.447, 6.85, 21.927], [6.894, 7.564, 23.74], [5.618, 6.437, 22.788], [1.453, 10.345, 17.943], [9.561, 9.992, 21.673], [1.186, 3.372, 21.675], [1.662, 8.468, 23.628], [6.374, 1.875, 21.861], [4.754, 1.845, 19.846], [0.308, 6.743, 23.388], [1.404, 6.632, 21.69], [7.214, 2.846, 17.532], [5.79, 6.893, 19.667], [1.817, 5.073, 19.852], [1.574, 4.848, 23.698], [0.125, 0.001, 16.228], [8.845, 3.958, 14.02], [7.654, 7.071, 14.358], [8.444, 1.879, 18.777], [9.772, 8.526, 19.589], [8.401, 5.06, 21.929], [10.255, 1.845, 15.618], [0.867, 3.286, 19.509], [1.89, 8.202, 19.854], [0.306, 6.665, 19.903], [2.705, 4.993, 21.989], [0.193, 3.205, 23.369], [4.519, 2.396, 17.019], [8.064, 8.36, 22.335], [9.577, 1.24, 23.656], [3.0, 8.647, 18.218], [9.451, 5.178, 20.137], [9.974, 1.813, 12.856], [7.061, 10.154, 22.332], [7.284, 5.088, 14.77], [9.597, 5.031, 23.709], [9.968, 1.548, 20.217], [5.078, 8.208, 21.551], [7.127, 6.707, 21.311], [6.374, 8.925, 19.44], [3.623, 6.584, 23.05], [3.989, 10.341, 22.236], [4.291, 7.184, 18.375], [7.512, 0.523, 19.906], [8.051, 4.872, 18.433], [6.646, 0.695, 15.876], [3.824, 10.008, 19.595], [0.369, 10.09, 23.262], [7.316, 8.688, 16.471], [8.701, 8.054, 15.325], [2.232, 2.942, 18.098], [7.995, 5.214, 16.499], [4.464, 6.401, 14.326], [0.209, 9.818, 12.671], [3.781, 4.838, 17.558], [0.032, 6.185, 17.938], [9.334, 9.64, 14.718], [4.565, 8.041, 14.83], [5.197, 5.421, 15.54], [9.466, 3.436, 10.955], [10.241, 2.906, 14.209], [1.156, 3.956, 14.121], [6.09, 2.317, 16.292], [7.532, 1.452, 13.557], [7.249, 3.004, 11.653], [9.262, 0.236, 17.87], [6.389, 3.173, 14.819], [2.821, 5.985, 13.813]]}, "run_times": ["melt and quench of 2 cells with the learned potential PET-MAD, 64 runs (164 atoms): 3,518 to 6,139 s each on 4 vCPUs (AMD EPYC).", "r²SCAN relaxation, 128 runs (164 atoms): 112 to 991 s each on 16 vCPUs (AMD EPYC, Intel Xeon).", "HSE06 single point, 4 runs (164 atoms): 433 to 729 s each on 16 vCPUs (AMD EPYC, Intel Xeon)."]}